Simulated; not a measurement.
{"formula": "BiVS2", "space_group": "P-1", "property": "magnetic ground state among collinear orders", "method": {"name": "r²SCAN", "program": "dft", "known_error": "On metals of V to Ni other than oxides and halides in our tests, it told rightly whether a magnet has a net moment or is an antiferromagnet in 82 of 96, made strong magnets' net moments 14% too large on average, and gave moments to 13 of 22 that have no magnetic order. Its competing phases and elements may have used one too. Put on one zero, their energies agreed within 0.13 meV per atom in nine of ten, but about one magnetic run in fifty ended in another state."}, "notes": ["The moments are spins alone, and a site's is that within a sphere whose radius is about 0.4 of its atom's shortest bond.", "A label such as S1 counts that element's sites, in the structure's order.", "The values with spin–orbit coupling rest on a further run, with no atom moved and the spins started along c. All the others leave it out.", "Without a U, r²SCAN can turn an insulating sulfide or selenide with moments into a metal, as r²SCAN did GaV₄S₈ in our tests, though most such metals had no gap in HSE06 either.", "r²SCAN can give a metal moments that are too large, or that the real one lacks, and can choose the wrong order."], "caution": "Some of these results are doubtful; see the notes after them.", "structure": {"cell": {"a": 3.418, "b": 6.144, "c": 8.475, "alpha": 78.71, "beta": 88.47, "gamma": 89.93}, "sites": [["Bi", "2i", 0.1832, 0.2544, 0.4893], ["V", "2i", 0.2523, 0.7625, 0.0021], ["S", "2i", 0.2339, 0.375, 0.1565], ["S", "2i", 0.2563, 0.1299, 0.8304]], "relaxed_in": "r²SCAN", "starting_structure": "a calculated one from the Alexandria database"}, "values": {"magnetic_order": "antiferromagnetic", "kind_of_order_is_decided_in_this_method": true, "net_moment_μB_per_formula_unit": 0.0, "site_moments_μB": {"V": [1.62, -1.62], "S1": [0.06, -0.06], "S2": [0.05, -0.05]}, "with_spin_orbit": {"sizes_of_spin_moments_μB": {"V": 1.6}}, "without_it_on_the_same_k_points": {"sizes_of_spin_moments_μB": {"V": 1.61}}, "list_of_orders": [{"order": "the ground state's order (spins opposed in all of the V–V pairs at 3.38 Å, none at 3.42 Å, none at 3.65 Å and all at 8.47 Å)", "energy_meV_per_magnetic_atom": -50}, {"order": "spins opposed in all of the V–V pairs at 3.38 Å, none at 3.42 Å, none at 3.65 Å and none at 8.47 Å", "energy_meV_per_magnetic_atom": -40}, {"order": "spins opposed in all of the V–V pairs at 3.38 Å, none at 3.42 Å, all at 3.65 Å and none at 8.47 Å", "energy_meV_per_magnetic_atom": -32}, {"order": "spins opposed in none of the V–V pairs at 3.38 Å, none at 3.42 Å, none at 3.65 Å and all at 8.47 Å", "energy_meV_per_magnetic_atom": -11.9}, {"order": "parallel spins", "energy_meV_per_magnetic_atom": 0}]}, "ground_state": {"method": "r²SCAN", "program": "dft", "energy_above_hull_meV_per_atom": 53}, "notes_on_the_results": {"notes": ["By their coarse meshes of k-points, the list's energies can be several meV off.", "Spins are opposed in all of the V–V pairs at 3.38 Å and in none at 3.42 Å. The spins form (011) layers 2.5 to 2.9 Å apart, two up and two down.", "This is the lowest state found from 25 collinear starts. The list's distances and energies, per V, are from rougher runs with fewer k-points, on one structure close to the final one. With the two compared states relaxed and with the full k-points, this state lies 27 meV per V below parallel spins. The list leaves out further states, from −3.6 up."]}}